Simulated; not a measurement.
{"formula": "TiTaNbRh", "space_group": "F-43m", "property": "plasma frequency and Fermi velocity", "method": {"name": "r²SCAN", "program": "The DFT code and BoltzTraP2 26.3.1", "known_error": "In our tests on 28 metals, its plasma frequencies missed the measured ones by 13% in the median and were mostly too high, most of all in the magnets Fe and FeSn, at 1.7 and 2.6 times the measured."}, "notes": ["BoltzTraP2 interpolated the bands from 256 irreducible k-points. The sums over the Fermi surface are at 300 K, without spin–orbit coupling. The plasma frequency is Drude's, unscreened. All electrons are taken to have one mean free path λ, which isn't calculated. Correlations that make electrons heavier are left out."], "values": {"plasma_frequency_eV": 4.62, "rms_fermi_velocity_1e5_m_per_s": 3.82, "resistivity_times_mean_free_path_1e-16_ohm_m2": 10.3}, "structure": {"cell": {"a": 6.365}, "sites": [["Ti", "4a", 0, 0, 0], ["Ta", "4b", 0.5, 0.5, 0.5], ["Nb", "4c", 0.25, 0.25, 0.25], ["Rh", "4d", 0.75, 0.75, 0.75]], "relaxed_in": "r²SCAN", "starting_structure": "a calculated one from the Alexandria database"}, "ground_state": {"method": "r²SCAN", "program": "dft", "energy_above_hull_meV_per_atom": 83, "magnetic_order": "none"}, "notes_on_the_results": {"notes": ["On their own k-mesh, these sums have 0.90 states per eV and atom at the Fermi level."]}, "run_times": {"this_property": ["r²SCAN single point with band energies, 5 runs (4 atoms, 9×9×9 k-mesh): from 9 s (bands at 120 k-points) to 25 s (bands at 320 k-points) on 4 vCPUs (Intel Xeon), summing to 81 s.", "BoltzTraP2, band interpolation and Boltzmann transport, 3 runs (4 atoms, 5 bands): from 4 s (47 irreducible k-points) to 6 s (256 irreducible k-points) on 4 vCPUs (AMD EPYC), summing to 15 s.", "Together these used 6.4 vCPU-minutes."]}}